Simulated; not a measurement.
{"formula": "SrMgAu2Ga", "space_group": "I-4m2", "property": "surface energy and work function", "of": {"face": "(1 0 1)", "terminations": ["half a plane of Sr, with Mg at 1.02 Å beneath it as cut", "half a plane of Sr, with Ga at 1.02 Å beneath it as cut"]}, "method": {"name": "r²SCAN on a slab", "program": "dft", "known_error": "In our r²SCAN tests, work functions were 0.2 eV too low on average and up to 0.7 (37 faces of 16 crystals), and five elements' mean surface energies within 21% of measurement; compounds' are untested."}, "notes": ["The surface stress is rough: in our test on one face of a metal, it went from 0.8 to 1.9 N/m with the mesh and the thickness.", "The cut leaves half of one plane on each side, and a face that ends in a whole plane can have very different values.", "The cut breaks 14.5 Sr–Au (3.37 Å), 7.3 Mg–Ga (3.06 Å), 7.3 Sr–Ga (3.69 Å), 7.3 Sr–Mg (3.69 Å), 3.6 Au–Ga (2.68 Å) and 3.6 Mg–Au (2.68 Å) bonds per nm², for the two new faces together.", "The slab's two sides differ, so its energy and stress are their means, and any pair of numbers is in the order of the terminations.", "The slab is bare and stoichiometric. A learned potential (PET-OMat) chose its cut and starting positions, from which r²SCAN relaxed it, with its middle held. A reconstruction may have been missed, and no other thickness was tried.", "The values leave out spin–orbit coupling."], "values": {"mean_surface_energy_J_per_m2": 0.93, "work_function_eV": [2.89, 3.03], "mean_tensile_surface_stress_averaged_over_directions_N_per_m": 0.3, "outer_atoms_move_out_from_slab_middle_A": [{"Sr": -0.29}, {"Sr": -0.26}]}, "structure": {"cell": {"a": 4.329, "c": 11.967}, "sites": [["Sr", "2a", 0, 0, 0], ["Mg", "2c", 0, 0.5, 0.25], ["Au", "4e", 0, 0, 0.3827], ["Ga", "2d", 0, 0.5, 0.75]], "relaxed_in": "r²SCAN", "starting_structure": "a calculated one from the Alexandria database", "slab": {"atoms": 40, "thickness_A": 16.3, "surface_cell": {"a": 4.33, "b": 12.73, "gamma": 90.0}}}, "ground_state": {"method": "r²SCAN", "program": "dft", "energy_above_hull_meV_per_atom": 22, "magnetic_order": "none"}, "notes_on_the_results": {"notes": ["Another cut of this face gives 0.89 J/m², as the mean of its two sides."]}, "run_times": {"this_property": ["The learned potential PET-OMat, first guess at the structure, which DFT may not use (5 atoms): 7 s on 4 vCPUs (Intel Xeon).", "The learned potential PET-OMat, screening and relaxations of candidate slabs, 3 runs (at most 112 atoms): from 34 s (1 face) to 2.4 min (13 faces) on 16 vCPUs, summing to 3.6 min.", "r²SCAN relaxation in a fixed cell, 6 runs (cell with vacuum): from 19 s (15 atoms, 81 k-points, 4 steps) to 3.3 min (40 atoms, 27 k-points, 6 steps) on 16 vCPUs, summing to 7.9 min.", "r²SCAN single point, 8 runs: from 25 s (10 atoms, 891 k-points) to 1.9 min (40 atoms, 65 k-points, cell with vacuum) on 16 vCPUs, summing to 7.7 min.", "r²SCAN single point, 3 runs (5 atoms): from 68 s (1,859 k-points) to 2.9 min (1,944 k-points) on 4 vCPUs (Intel Xeon), summing to 6.2 min.", "Together these used 5.5 vCPU-hours.", "These runs were for 6 cuts of its faces together."]}}